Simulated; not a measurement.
{"formula": "Ta2Ir2InSb", "space_group": "I-42d", "property": "lattice thermal conductivity", "of": {"temperature_K": 300}, "method": {"name": "the phonons' Boltzmann equation with three-phonon, four-phonon and isotope scattering, and wave-like tunnelling between branches, on forces from r²SCAN", "program": "The DFT code, phono3py 4.13 and FourPhonon 1.3, with our own scripts for the force constants", "known_error": "In our test of r²SCAN near 300 K on 44 crystals that are bonded in three dimensions, it lay typically 13% above single crystals' measured values and 50% above polycrystals', and one in ten was off by a factor of 2."}, "notes": ["The conductivity is a mean over directions, for the perfect lattice as it is at 0 K, whether or not that survives to this temperature.", "The force constants were fitted to the forces in 118 randomly displaced supercells, with Born charges found by perturbation theory with r²SCAN.", "The strongest bonds set the cubic forces' share, which says little of a loosely held atom.", "The carriers' medians are weighted by the heat that each mode carries, and that of the free path needn't be the product of the other two. These medians follow whichever modes still carry the heat, so more scattering can raise them.", "Branches are counted from the lowest at each wavevector.", "The phonons' mesh has 810 wavevectors, and a listed mode's share of the heat is that of all its equivalent wavevectors together. The modes nearest Γ also stand for the longer waves that the mesh misses, so their shares, and those of the lowest frequencies, depend on the mesh.", "Tunnelling between branches is in the conductivity, and is left out of the shares of the heat and of the medians.", "The crystal is taken as perfectly ordered, and any mixing of its elements on one kind of site, as in a solid solution, would usually lower the conductivity, and greatly if their masses differ widely.", "Wavevectors q are in the reciprocal axes of the conventional cell.", "The values leave out spin–orbit coupling.", "The remaining notes are on the crystal's structure and ground state.", "In an intermetallic compound, boride, carbide or silicide of a transition metal, the gap in r²SCAN can be too wide as well as too narrow."], "values": {"conductivity_W_per_m_K": 16, "conductivity_by_axis_W_per_m_K": {"a": 17, "b": 17, "c": 15}, "isotopically_pure_conductivity_W_per_m_K": 16, "conductivity_in_100_nm_grains_W_per_m_K": 8.8, "conductivity_by_axis_within_one_100_nm_grain_W_per_m_K": {"a": 9.1, "b": 9.1, "c": 8.0}, "frequency_below_which_heat_is_carried_in_100_nm_grains_cm-1": {"50%": 84, "90%": 143}, "percent_of_heat_by_the_lowest_three_branches_in_100_nm_grains": 49, "lattice_thermal_diffusivity_mm2_per_s": 8.1, "isochoric_heat_capacity_MJ_per_m3_K": 2.0, "heat_carriers": {"median_free_path_nm": 72, "median_speed_km_per_s": 2.3, "median_lifetime_ps": 24, "percent_of_heat_capacity_that_carries_half_the_heat": 1.9}, "frequency_below_which_heat_is_carried_cm-1": {"50%": 66, "90%": 129}, "percent_of_heat_by_frequency_cm-1": {"0 to 20": 8, "20 to 40": 23, "40 to 60": 14, "60 to 80": 14, "80 to 100": 18, "100 to 120": 10, "120 to 140": 6, "140 to 160": 4, "over 160": 3}, "percent_of_heat_by_branch": {"1": 22, "2": 16, "3": 26, "4": 4, "5": 3, "6": 4, "7 to 36": 24}, "modes_that_carry_the_most_heat": [{"branch": 3, "at": "q = (1/9, 0, 0)", "equivalent_wavevectors": 4, "frequency_cm-1": 27, "speed_km_per_s": 4.5, "lifetime_ps": 230, "percent_of_heat": 5.0}, {"branch": 1, "at": "q = (1/9, 0, 1/5)", "equivalent_wavevectors": 8, "frequency_cm-1": 18, "speed_km_per_s": 2.3, "lifetime_ps": 280, "percent_of_heat": 2.5}, {"branch": 3, "at": "q = (1/9, 0, 1/5)", "equivalent_wavevectors": 8, "frequency_cm-1": 37, "speed_km_per_s": 4.6, "lifetime_ps": 68, "percent_of_heat": 2.5}, {"branch": 3, "at": "q = (0, 0, 1/5)", "equivalent_wavevectors": 2, "frequency_cm-1": 25, "speed_km_per_s": 4.5, "lifetime_ps": 250, "percent_of_heat": 2.3}, {"branch": 2, "at": "q = (1/9, 0, 0)", "equivalent_wavevectors": 4, "frequency_cm-1": 15, "speed_km_per_s": 2.5, "lifetime_ps": 230, "percent_of_heat": 1.5}, {"branch": 1, "at": "q = (1/9, 0, 0)", "equivalent_wavevectors": 4, "frequency_cm-1": 15, "speed_km_per_s": 2.5, "lifetime_ps": 230, "percent_of_heat": 1.5}, {"branch": 2, "at": "q = (1/9, 0, 1/5)", "equivalent_wavevectors": 8, "frequency_cm-1": 20, "speed_km_per_s": 2.5, "lifetime_ps": 130, "percent_of_heat": 1.4}, {"branch": 1, "at": "q = (1/9, 1/9, 0)", "equivalent_wavevectors": 4, "frequency_cm-1": 19, "speed_km_per_s": 2.3, "lifetime_ps": 280, "percent_of_heat": 1.3}], "heat_capacity_weighted_anharmonic_linewidth_percent_of_frequency": 0.35, "cubic_forces_at_classical_thermal_displacements_percent_of_harmonic": 12, "four_phonon_percent_of_heat_carrying_phonons_scattering": 4, "tunnelling_percent_of_conductivity": 3}, "structure": {"cell": {"a": 6.189, "c": 12.402}, "sites": [["Ta", "8c", 0, 0, 0.2462], ["Ir", "8d", 0.2588, 0.25, 0.125], ["In", "4a", 0, 0, 0], ["Sb", "4b", 0, 0, 0.5]], "relaxed_in": "r²SCAN", "starting_structure": "a calculated one from the Open Quantum Materials Database"}, "ground_state": {"method": "r²SCAN", "program": "dft", "energy_above_hull_meV_per_atom": 0, "magnetic_order": "none"}, "notes_on_the_results": {"notes": ["The conductivity would be 5% higher without four-phonon scattering, and 1% lower in the relaxation-time approximation.", "Our own correction for the longest sound waves, which phono3py's mesh samples poorly, gives 9% of the conductivity.", "The grains' walls are taken to scatter every phonon. The conductivity in grains includes 0.44 W/(m K) of tunnelling, which was calculated again with the walls' scattering added to the modes' widths. The values by axis within one grain include tunnelling.", "By the fitted force constants, the lowest optical mode at Γ is 97 cm⁻¹, with 53% of its kinetic energy on Ir, 29% on Sb and 11% on Ta; and the lowest mode of the waves that double the cell, at the zone-boundary point q = (0, 0, 1), is 62 cm⁻¹, moving the atoms mostly perpendicular to c, with 42% of its kinetic energy on Ir, 30% on Ta, 14% on In and 14% on Sb. A mode can be low because its atoms are heavy, so these shares needn't show which atom is held most loosely.", "A separate calculation of its harmonic spectrum, by frozen waves, found no imaginary mode at its own wavevectors."]}, "run_times": {"this_property": ["Drawing of randomly displaced supercells: 2 s on 4 vCPUs (AMD EPYC).", "r²SCAN single point, 112 runs: from 9 s (36 atoms, 12 k-points) to 72 s (60 atoms, 16 k-points) on 16 vCPUs (AMD EPYC), summing to 37 min.", "r²SCAN single point, 10 runs (36 atoms, 9 k-points): 26 to 31 s each on 4 vCPUs (AMD EPYC), summing to 4.7 min.", "r²SCAN DFPT permittivity and Born charges with their ground state (12 atoms, 5×5×5 k-mesh, further k-points of its own for the field's response): 64 s on 16 vCPUs (AMD EPYC).", "phono3py and FourPhonon, phonon Boltzmann transport with three-phonon scattering and randomly sampled four-phonon processes, after a fit of force constants to given forces (12 atoms, 810 three-phonon q-points): 4.4 min on 16 vCPUs (AMD EPYC).", "Together these used 12 vCPU-hours."]}}